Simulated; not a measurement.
{"formula": "KLiZrS3", "space_group": "P2_1/m", "property": "refractive index and optical absorption", "method": {"name": "r²SCAN by independent particles, moved to HSE06's gap, without excitons, local fields, phonons or spin–orbit coupling", "program": "dft", "known_error": "In our tests on 54 crystals with direct gaps over 1.2 eV, it missed the refractive index measured below the gap by 3% on average, while Abbe numbers were about a quarter too high, and absorption near the edge was often only half the measured."}, "notes": ["The onsets share the error of HSE06's gap. In our tests on 150 semiconductors to which it gave 1 to 4 eV, HSE06 missed the measured gap by 0.3 eV on average, and was up to about 1 eV too narrow in ionic ones.", "The remaining notes are on the crystal's structure and ground state.", "The gap in r²SCAN is typically 20 to 30% too narrow, by our tests."], "structure": {"cell": {"a": 8.537, "b": 3.831, "c": 8.991, "beta": 108.4}, "sites": [["K", "2e", 0.2138, 0.25, 0.2539], ["Li", "2e", 0.0766, 0.25, 0.5992], ["Zr", "2e", 0.6775, 0.25, 0.1584], ["S", "2e", 0.1329, 0.25, 0.8728], ["S", "2e", 0.5348, 0.25, 0.8482], ["S", "2e", 0.7853, 0.25, 0.4483]], "relaxed_in": "r²SCAN", "starting_structure": "a calculated one from the Alexandria database"}, "values": {"refractive_index_at_long_wavelengths": 2.31, "electronic_permittivity": 5.31, "refractive_index_at_589_nm": 2.5, "refractive_index_at_589_nm_by_polarisation": {"at 22° from a": 2.31, "at 40° from c": 2.53, "along b": 2.66}, "birefringence_at_long_wavelengths": 0.228, "birefringence_at_589_nm": 0.353, "abbe_number": null, "onset_of_direct_absorption_at_1_per_μm_eV": 2.58, "onset_above_band_gap_eV": 0.19, "onset_of_direct_absorption_at_10_per_μm_eV": 2.85, "direct_absorption_at_589_nm_per_μm": 0, "efficiency_of_an_ideal_solar_cell_0.5_μm_thick_by_direct_absorption_percent": 10.5}, "ground_state": {"method": "r²SCAN", "program": "dft", "energy_above_hull_meV_per_atom": 11, "magnetic_order": "none"}, "notes_on_the_results": {"notes": ["Every transition is moved up by 0.54 eV, which makes the least direct gap 2.43 eV, as in HSE06. The band gap in HSE06 is 2.40 eV, and without phonons nothing is absorbed between the two.", "The transition across r²SCAN's least direct gap, at Γ, is forbidden or nearly so: its Kane energy 2|p|²/m is under 0.01 eV. The first transition at that point whose mean Kane energy is 1 eV or more lies 0.87 eV higher.", "Some polarisation reaches 1 per μm at 2.52 eV, and at 2.73 eV all of them do, a spread of 0.22 eV. The first polarisation lies along b and the last nearly perpendicular to the ab plane, 90° apart.", "Up to 9 eV, the mean ε₂, smoothed by 0.1 eV, has peaks of 7.6 at 3.8 eV and 6.8 at 6.1 eV.", "The mean index rises by 0.2570 from 656 to 486 nm, for an Abbe number of 5.9, which doesn't count, since the crystal absorbs at or near those wavelengths.", "Sunlight (AM1.5G) offers 7.6 mA/cm² above the band gap of 2.40 eV, of which a film 500 nm thick on a mirror, with no reflection at its front, absorbs 5.5. With only the radiative loss of a perfect absorber with that gap, a film's efficiency would be 10.5%."]}, "run_times": {"this_property": ["HSE06 single point with band energies (12 atoms, 48 k-points, bands at 3 k-points): 29 s on 16 vCPUs (Intel Xeon).", "r²SCAN single point with independent-particle optics (12 atoms, 72 k-points, 36-point k-mesh for the optics, 104 bands, k·p interpolation between the k-points): 2.3 min on 4 vCPUs (Intel Xeon).", "r²SCAN single point with independent-particle optics (12 atoms, 72 k-points, 1 k-point for the optics, 31 empty bands): 24 s on 4 vCPUs (Intel Xeon).", "Together these used 18 vCPU-minutes."]}}